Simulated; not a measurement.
{"material": "amorphous SiO₂/largely crystalline HfO₂ with an oxide layer of 75% Nb and 25% La", "family": "dipole layers between amorphous silica and largely crystalline hafnia", "design": {"dopant": "Nb", "codopant": "La", "share": 25}, "added_cations_1e14_per_cm2": {"La": 1.81, "Nb": 5.44}, "method": "Learned potentials made this structure. NEP89 quenched the two films, and PET-MAD relaxed them, and then, with every mass set to 25 u, melted the middle of the stack at 5000 K, held it at 3200 K for 4.5 ps, cooled it to 1400 K in 9 ps and then to 100 K, and relaxed it. r²SCAN at 500 eV (PAW, Γ point, dipole correction) then relaxed it for up to 12 steps, towards 0.12 eV/Å. Atoms tagged 0 stayed where the potentials put them, and those tagged 2 moved as one body. The undoped stacks' and crystalline oxides' values were calculated beforehand in the DFT code, with the same PAW files. A threshold shift is the vacuum step of a blank, which is the same stack with a layer of HfO₂, less this stack's.", "check_against_measurements": "This method missed its check: for six elements, differences between mean shifts were 0.32 V off, where 0.25 was allowed and predicting no change gives 0.44. That supports a large change's direction, and not its size. The other quantities are unchecked. No measured shift was compared for Nb.", "limits": "There is no silicon channel, gate metal or fixed charge, and the layer was put at the interface by hand. The potentials have no explicit long-range electrostatics. PET-MAD's energies favour large dipoles more than r²SCAN's do, so it probably exaggerates differences between layers. The slab's free faces can set its gap. The melt's height is fixed by an assumed volume for each oxide, which the added thickness mostly repeats.", "note": "This is one small glass. Its step scatters from glass to glass by 0.6 to 1.2 V, depending on the layer, so only the mean of many is a prediction. A state's shares are as the DFT code divides it among the atoms, and another division would give other shares.", "zero_of_the_shifts": "The blank only adds HfO₂ to HfO₂, which should shift nothing, yet its vacuum step lies 0.26 ± 0.05 V from that of the stack with no layer, for an unknown cause. So the zero of these shifts is unsure by about that much, and those from the blank were mostly more negative than the measured ones. This layer's mean shift is negative from the blank and positive from the stack with no layer, so the calculation doesn't show which way it moves a threshold.", "threshold_shift_of_all_cells_V": {"mean": -0.256, "standard_error": 0.071, "cells": 127, "mean_from_the_stack_with_no_layer": 0.009}, "r2SCAN": {"vacuum_step_hafnia_less_silica_eV": -1.278, "slab_gap_eV": 3.689, "highest_filled_state_shares": {"Si": 0.0, "O": 0.95, "Hf": 0.04, "Nb": 0.0, "La": 0.0}, "lowest_empty_state_shares": {"Si": 0.0, "O": 0.29, "Hf": 0.02, "Nb": 0.67, "La": 0.01}, "threshold_shift_V": 0.03, "largest_force_left_eV_per_angstrom": 0.114, "dopants": {"La": {"effective_coordination_number": 5.5, "oxygen_bond_angstrom": 2.419, "share_of_its_oxygens_on_Si": 0.2, "share_of_its_oxygens_on_Hf": 0.5}, "Nb": {"effective_coordination_number": 4.37, "oxygen_bond_angstrom": 1.901, "share_of_its_oxygens_on_Si": 0.26, "share_of_its_oxygens_on_Hf": 0.52}}, "Si_O_Si_bridges": 43, "oxygens_on_one_Si": 10, "O_O_bonds": 0}, "structure_from_the_learned_potentials": {"cell_angstrom": [10.5, 10.5, 30.0], "elements": "Si O O O O O O Si O Si O O Si O Si Si O O O O O O O Si O Si Si Si O Si O O Si O Si O O O Si Si O O O O O O Si Si O O O O O O Si Si O O O O O Si Si O O O O Si O Si O Si Hf O O Hf O O Hf Hf Hf O O Hf O O Hf O O O O O O Hf Hf O O Hf O O O O O O O O Hf O O Hf O O Hf Hf O O Hf O O O O O O Hf O Hf O O O Hf O O O Hf Hf Hf Hf O O O O O Hf Hf Nb Nb Nb O O O O Nb O O O Nb O La O O La O O O O O O Nb O O", "tags": "11101010101011101001100101010110001111101001011000011100110100110100000121111222111222112121221211121112111222122122121122212111121221212121222211111111111111111111111111", "positions_angstrom": [[8.147, 3.324, 11.69], [1.403, 0.1, 11.045], [3.501, 8.624, 14.582], [4.388, 4.452, 6.273], [2.988, 8.702, 11.978], [7.135, 4.186, 6.206], [9.349, 2.354, 11.369], [8.097, 5.47, 6.582], [6.795, 2.668, 12.213], [2.338, 1.19, 6.018], [6.309, 1.352, 10.023], [5.652, 2.505, 7.651], [5.745, 7.483, 9.791], [7.157, 6.69, 9.92], [7.88, 5.847, 13.055], [0.326, 8.301, 8.643], [8.133, 8.828, 11.931], [5.387, 7.601, 8.251], [7.51, 8.94, 7.184], [5.538, 8.379, 12.943], [3.818, 6.428, 13.039], [2.685, 3.723, 7.986], [7.8, 0.941, 7.775], [9.986, 8.575, 17.032], [9.202, 10.196, 5.629], [5.98, 1.435, 11.617], [0.176, 9.542, 5.96], [3.932, 8.077, 13.154], [9.549, 5.746, 5.881], [3.566, 2.818, 11.338], [8.964, 6.514, 12.047], [5.148, 8.707, 5.989], [6.307, 1.23, 8.422], [0.181, 9.492, 7.574], [1.618, 9.005, 11.18], [6.36, 5.743, 12.483], [9.57, 8.112, 9.727], [4.667, 6.626, 10.624], [7.356, 5.226, 9.271], [5.132, 10.328, 6.245], [8.434, 4.258, 13.04], [1.743, 5.409, 6.045], [5.978, 4.854, 8.487], [2.122, 2.886, 12.064], [0.517, 6.892, 7.852], [3.51, 2.272, 9.808], [4.808, 5.705, 11.958], [0.481, 6.482, 6.278], [0.49, 7.967, 5.493], [2.345, 2.781, 5.56], [3.814, 0.568, 5.7], [5.966, 8.94, 10.45], [1.62, 8.48, 9.635], [7.813, 4.221, 10.416], [2.765, 4.144, 6.415], [6.256, 7.944, 6.92], [4.448, 1.654, 12.038], [3.339, 7.35, 17.158], [8.501, 5.274, 8.157], [2.289, 9.217, 18.923], [6.557, 0.323, 5.583], [7.849, 10.387, 6.513], [6.555, 9.152, 11.945], [0.317, 8.381, 11.962], [1.267, 0.123, 5.388], [0.964, 2.381, 9.671], [5.297, 0.058, 7.871], [2.272, 2.344, 8.731], [1.971, 1.234, 7.601], [5.749, 4.013, 7.097], [7.004, 6.656, 6.302], [9.366, 7.945, 11.353], [9.995, 2.223, 24.177], [7.274, 0.52, 20.985], [4.815, 0.194, 20.271], [0.392, 5.903, 20.531], [6.733, 5.543, 18.464], [3.597, 3.971, 24.603], [2.154, 7.47, 23.082], [4.745, 5.72, 24.17], [2.754, 3.881, 18.934], [3.88, 4.849, 17.496], [7.136, 7.444, 20.986], [9.993, 5.722, 24.185], [5.995, 5.721, 22.585], [6.037, 0.47, 24.551], [0.591, 2.046, 20.544], [6.793, 3.994, 20.735], [8.845, 7.473, 24.612], [5.133, 6.172, 15.364], [8.848, 0.479, 24.611], [4.976, 7.785, 19.732], [8.846, 3.97, 24.607], [4.744, 9.217, 24.175], [0.688, 9.144, 20.348], [0.744, 9.215, 22.6], [9.949, 9.307, 18.524], [8.068, 3.906, 18.888], [9.308, 2.441, 19.692], [0.788, 3.973, 24.55], [10.231, 4.243, 14.999], [4.008, 2.606, 20.015], [1.981, 0.451, 20.937], [3.272, 9.219, 22.788], [9.95, 0.264, 20.556], [8.852, 4.332, 17.031], [3.128, 7.201, 19.17], [8.524, 2.223, 22.788], [0.788, 0.472, 24.55], [7.41, 7.472, 23.078], [8.363, 1.889, 14.993], [3.596, 7.47, 24.602], [9.996, 9.221, 24.187], [5.92, 5.909, 20.328], [8.523, 9.224, 22.801], [3.269, 5.72, 22.786], [2.92, 9.131, 16.392], [0.751, 2.221, 22.594], [6.658, 4.057, 15.784], [1.69, 6.057, 15.542], [0.743, 5.725, 22.598], [3.275, 2.219, 22.793], [6.038, 3.977, 24.55], [5.834, 2.061, 20.501], [3.597, 0.468, 24.606], [6.231, 9.202, 20.428], [6.955, 2.077, 18.836], [4.007, 5.42, 19.967], [1.586, 5.843, 18.889], [7.411, 0.473, 23.083], [2.054, 7.503, 20.936], [8.522, 5.723, 22.797], [6.036, 7.467, 24.546], [6.814, 6.229, 16.416], [7.408, 3.973, 23.078], [3.269, 0.658, 19.07], [4.744, 2.22, 24.182], [6.513, 0.169, 12.415], [5.998, 2.227, 22.6], [6.514, 8.079, 16.596], [0.787, 7.472, 24.56], [5.998, 9.216, 22.593], [2.159, 3.97, 23.077], [2.16, 0.469, 23.079], [8.615, 0.574, 19.134], [3.763, 1.964, 15.803], [8.297, 3.668, 15.137], [7.215, 9.781, 18.764], [3.47, 3.704, 15.038], [1.655, 1.966, 18.898], [9.32, 5.002, 19.869], [0.667, 1.749, 11.578], [4.322, 4.232, 11.558], [8.98, 9.34, 16.007], [8.967, 1.066, 17.439], [0.283, 5.199, 16.499], [0.923, 9.068, 16.379], [6.785, 10.267, 16.396], [2.374, 0.718, 15.578], [5.293, 1.228, 15.231], [10.469, 0.736, 15.482], [10.002, 7.621, 20.625], [4.195, 10.269, 17.42], [7.961, 6.126, 14.642], [0.292, 1.163, 13.279], [1.296, 3.922, 17.292], [9.874, 6.942, 17.054], [3.516, 5.471, 15.852], [1.568, 3.922, 20.796], [3.751, 2.295, 17.623]]}, "structure_after_r2SCAN": {"cell_angstrom": [10.5, 10.5, 30.0], "elements": "Si O O O O O O Si O Si O O Si O Si Si O O O O O O O Si O Si Si Si O Si O O Si O Si O O O Si Si O O O O O O Si Si O O O O O O Si Si O O O O O Si Si O O O O Si O Si O Si Hf O O Hf O O Hf Hf Hf O O Hf O O Hf O O O O O O Hf Hf O O Hf O O O O O O O O Hf O O Hf O O Hf Hf O O Hf O O O O O O Hf O Hf O O O Hf O O O Hf Hf Hf Hf O O O O O Hf Hf Nb Nb Nb O O O O Nb O O O Nb O La O O La O O O O O O Nb O O", "tags": "11101010101011101001100101010110001111101001011000011100110100110100000121111222111222112121221211121112111222122122121122212111121221212121222211111111111111111111111111", "positions_angstrom": [[8.189, 3.272, 11.657], [1.492, 0.102, 11.018], [3.656, 8.678, 14.513], [4.388, 4.452, 6.273], [3.053, 8.657, 11.927], [7.135, 4.186, 6.206], [9.341, 2.244, 11.325], [8.097, 5.47, 6.582], [6.832, 2.663, 12.225], [2.338, 1.19, 6.018], [6.312, 1.377, 10.019], [5.652, 2.505, 7.651], [5.791, 7.476, 9.781], [7.191, 6.667, 9.908], [7.997, 5.814, 12.987], [0.326, 8.301, 8.643], [8.21, 8.831, 11.942], [5.387, 7.601, 8.251], [7.51, 8.94, 7.184], [5.625, 8.337, 12.853], [3.921, 6.41, 13.061], [2.685, 3.723, 7.986], [7.8, 0.941, 7.775], [10.311, 8.63, 16.951], [9.202, 10.196, 5.629], [5.997, 1.449, 11.618], [0.176, 9.542, 5.96], [4.024, 8.066, 13.1], [9.549, 5.746, 5.881], [3.587, 2.83, 11.324], [9.039, 6.49, 11.946], [5.148, 8.707, 5.989], [6.307, 1.23, 8.422], [0.181, 9.492, 7.574], [1.682, 9.001, 11.146], [6.456, 5.692, 12.47], [9.58, 8.149, 9.715], [4.731, 6.628, 10.644], [7.364, 5.199, 9.272], [5.132, 10.328, 6.245], [8.56, 4.231, 12.962], [1.743, 5.409, 6.045], [5.978, 4.854, 8.487], [2.135, 2.913, 12.02], [0.517, 6.892, 7.852], [3.511, 2.257, 9.802], [4.897, 5.684, 11.961], [0.481, 6.482, 6.278], [0.49, 7.967, 5.493], [2.345, 2.781, 5.56], [3.814, 0.568, 5.7], [6.064, 8.947, 10.387], [1.642, 8.47, 9.605], [7.832, 4.164, 10.383], [2.765, 4.144, 6.415], [6.256, 7.944, 6.92], [4.465, 1.669, 12.043], [3.665, 7.415, 17.034], [8.501, 5.274, 8.157], [2.682, 9.3, 18.776], [6.557, 0.323, 5.583], [7.849, 10.387, 6.513], [6.632, 9.149, 11.89], [0.382, 8.383, 11.934], [1.267, 0.123, 5.388], [0.948, 2.412, 9.637], [5.297, 0.058, 7.871], [2.272, 2.344, 8.731], [1.971, 1.234, 7.601], [5.749, 4.013, 7.097], [7.004, 6.656, 6.302], [9.43, 7.95, 11.336], [10.414, 2.298, 24.07], [7.693, 0.59, 20.881], [5.228, 0.274, 20.163], [0.812, 5.959, 20.424], [7.126, 5.595, 18.394], [4.016, 4.046, 24.496], [2.574, 7.545, 22.975], [5.165, 5.795, 24.063], [3.167, 3.961, 18.805], [4.288, 4.933, 17.381], [7.542, 7.523, 20.883], [10.413, 5.797, 24.078], [6.414, 5.796, 22.478], [6.456, 0.544, 24.444], [1.005, 2.131, 20.438], [7.215, 4.064, 20.645], [9.265, 7.548, 24.505], [5.434, 6.276, 15.255], [9.268, 0.554, 24.505], [5.386, 7.853, 19.614], [9.266, 4.045, 24.5], [5.163, 9.292, 24.068], [1.101, 9.212, 20.238], [1.164, 9.29, 22.493], [10.298, 9.354, 18.452], [8.463, 3.963, 18.811], [9.705, 2.496, 19.625], [1.208, 4.048, 24.443], [10.484, 4.28, 14.867], [4.422, 2.68, 19.887], [2.401, 0.534, 20.823], [3.692, 9.294, 22.681], [10.376, 0.334, 20.478], [9.16, 4.388, 16.934], [3.537, 7.265, 19.061], [8.944, 2.298, 22.681], [1.208, 0.547, 24.443], [7.83, 7.547, 22.971], [8.61, 1.914, 15.003], [4.016, 7.545, 24.495], [10.415, 9.296, 24.08], [6.326, 5.984, 20.232], [8.943, 9.299, 22.694], [3.688, 5.795, 22.68], [3.227, 9.228, 16.356], [1.171, 2.296, 22.487], [6.916, 4.103, 15.726], [1.985, 6.128, 15.4], [1.162, 5.8, 22.491], [3.695, 2.294, 22.686], [6.457, 4.052, 24.443], [6.24, 2.132, 20.402], [4.017, 0.543, 24.499], [6.624, 9.266, 20.323], [7.345, 2.144, 18.742], [4.418, 5.495, 19.852], [2.01, 5.912, 18.8], [7.831, 0.548, 22.977], [2.493, 7.602, 20.825], [8.942, 5.798, 22.69], [6.456, 7.542, 24.439], [7.103, 6.28, 16.351], [7.828, 4.048, 22.971], [3.684, 0.755, 18.965], [5.163, 2.295, 24.076], [6.548, 0.16, 12.36], [6.417, 2.302, 22.493], [6.866, 8.128, 16.55], [1.207, 7.547, 24.453], [6.417, 9.291, 22.486], [2.578, 4.045, 22.97], [2.58, 0.544, 22.972], [9.03, 0.62, 19.068], [4.121, 2.056, 15.675], [8.55, 3.699, 15.087], [7.612, 9.849, 18.675], [3.812, 3.798, 14.94], [2.051, 2.048, 18.78], [9.761, 5.045, 19.758], [0.702, 1.741, 11.523], [4.38, 4.227, 11.532], [9.311, 9.417, 15.942], [9.388, 1.163, 17.394], [0.594, 5.258, 16.334], [1.244, 9.139, 16.318], [7.112, 10.349, 16.334], [2.713, 0.808, 15.513], [5.632, 1.3, 15.086], [10.798, 0.803, 15.447], [10.438, 7.684, 20.536], [4.586, 10.355, 17.313], [8.188, 6.143, 14.548], [0.386, 1.171, 13.231], [1.644, 4.032, 17.169], [10.201, 6.997, 16.932], [3.828, 5.577, 15.756], [1.993, 3.991, 20.696], [4.14, 2.391, 17.496]]}, "run_times": ["melt and quench of 2 cells with the learned potential PET-MAD, 64 runs (170 atoms): 2,543 to 5,488 s each on 4 vCPUs (AMD EPYC, Intel Xeon).", "r²SCAN relaxation, 128 runs (170 atoms): 110 to 845 s each on 16 vCPUs (AMD EPYC, Intel Xeon).", "HSE06 single point, 4 runs (170 atoms): 463 to 545 s each on 16 vCPUs (AMD EPYC)."]}